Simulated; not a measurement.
{"series": "Responses to fields and strains: Hf0.5Zr0.5O2 with 2 X on cation sites and 1 anion vacancy, in a cell of 32 formula units, as a (111) film at +2% strain", "what_changes": "the element X", "about": "These values are gathered from the members' own records, and the series may have further members that aren't given here. A pair of members is compared in the methods that have both. The methods disagree on it if two put it in opposite orders, each by more than any stated margin, and it's otherwise too close to tell if one is within that margin. Signs are counted likewise. A percentage is null where the mean size is within the margin. Agreement between methods doesn't show that they're right.", "quantities": [{"quantity": "the polar phase's static permittivity normal to the film", "methods_and_checks": ["DFT, for one domain at 0 K, from structures that the learned potential PET-MAD proposed. Each functional has its own relaxations. Against measurements, the static permittivity of stress-free cells in r²SCAN+rVV10 had errors of −31 to +145% (8 values) in HfO2 and its alloys and −11 to +27% (6 values) in ZrO2 and its alloys."], "members": [{"member": "Al", "r²SCAN+rVV10": 26.7, "r²SCAN": 27.4}, {"member": "Y", "r²SCAN+rVV10": 24.7, "r²SCAN": 25.7, "PBEsol": 26.3, "LDA": 25.0}, {"member": "La", "r²SCAN+rVV10": 26.2, "r²SCAN": 27.0, "PBEsol": 27.6, "LDA": 26.2}, {"member": "Gd", "r²SCAN+rVV10": 25.0, "r²SCAN": 26.0, "PBEsol": 26.6, "LDA": 25.3}, {"member": "Ga", "r²SCAN+rVV10": 27.0, "r²SCAN": 34.6, "PBEsol": 28.0, "LDA": 26.1}, {"member": "Sc", "r²SCAN+rVV10": 24.1, "r²SCAN": 24.9, "PBEsol": 25.6, "LDA": 24.3}, {"member": "Er", "r²SCAN+rVV10": 24.6, "r²SCAN": 25.5, "PBEsol": 26.1, "LDA": 24.9}, {"member": "Lu", "r²SCAN+rVV10": 24.1, "r²SCAN": 25.0, "PBEsol": 25.6, "LDA": 24.4}], "agreement": {"margin": 0.3, "all methods": {"on_each_member's_sign": {"agree": 8, "disagree": 0}, "on_each_pair's_order": {"agree": 23, "disagree": 0, "too_close_to_tell": 5}}, "r²SCAN against r²SCAN+rVV10": {"on_each_member's_sign": {"agree": 8, "disagree": 0}, "on_each_pair's_order": {"agree": 24, "disagree": 0, "too_close_to_tell": 4}, "mean_difference": 1.71, "mean_absolute_difference_as_percent_of_the_mean_size": 6.8, "mean_absolute_difference_in_changes_between_members_as_percent_of_their_mean_size": 129.9}, "PBEsol against r²SCAN+rVV10": {"on_each_member's_sign": {"agree": 7, "disagree": 0}, "on_each_pair's_order": {"agree": 18, "disagree": 0, "too_close_to_tell": 3}, "mean_difference": 1.44, "mean_absolute_difference_as_percent_of_the_mean_size": 5.7, "mean_absolute_difference_in_changes_between_members_as_percent_of_their_mean_size": 16.5}, "LDA against r²SCAN+rVV10": {"on_each_member's_sign": {"agree": 7, "disagree": 0}, "on_each_pair's_order": {"agree": 17, "disagree": 0, "too_close_to_tell": 4}, "mean_difference": 0.0714, "mean_absolute_difference_as_percent_of_the_mean_size": 1.3, "mean_absolute_difference_in_changes_between_members_as_percent_of_their_mean_size": 32.3}}}, {"quantity": "the polar phase's e33, in C/m²", "methods_and_checks": ["DFT, for one domain at 0 K, from structures that the learned potential PET-MAD proposed. Each functional has its own relaxations. Signs are for an axis along the polarisation, as counted from the fluorite structure. This quantity wasn't checked against measurements in HfO2 or ZrO2."], "members": [{"member": "Al", "r²SCAN+rVV10": -1.22, "r²SCAN": -1.23}, {"member": "Y", "r²SCAN+rVV10": -1.33, "r²SCAN": -1.33, "PBEsol": -1.23, "LDA": -1.25}, {"member": "La", "r²SCAN+rVV10": -1.45, "r²SCAN": -1.6, "PBEsol": -1.48, "LDA": -1.49}, {"member": "Gd", "r²SCAN+rVV10": -1.48, "r²SCAN": -1.47, "PBEsol": -1.36, "LDA": -1.38}, {"member": "Ga", "r²SCAN+rVV10": -1.42, "r²SCAN": -2.71, "PBEsol": -1.39, "LDA": -1.28}, {"member": "Sc", "r²SCAN+rVV10": -1.22, "r²SCAN": -1.26, "PBEsol": -1.19, "LDA": -1.2}, {"member": "Er", "r²SCAN+rVV10": -1.3, "r²SCAN": -1.3, "PBEsol": -1.21, "LDA": -1.22}, {"member": "Lu", "r²SCAN+rVV10": -1.22, "r²SCAN": -1.23, "PBEsol": -1.15, "LDA": -1.17}], "agreement": {"margin": 0.015, "all methods": {"on_each_member's_sign": {"agree": 8, "disagree": 0}, "on_each_pair's_order": {"agree": 22, "disagree": 3, "too_close_to_tell": 3}}, "r²SCAN against r²SCAN+rVV10": {"on_each_member's_sign": {"agree": 8, "disagree": 0}, "on_each_pair's_order": {"agree": 22, "disagree": 3, "too_close_to_tell": 3}, "mean_difference": -0.186, "mean_absolute_difference_as_percent_of_the_mean_size": 14.2, "mean_absolute_difference_in_changes_between_members_as_percent_of_their_mean_size": 276.9}, "PBEsol against r²SCAN+rVV10": {"on_each_member's_sign": {"agree": 7, "disagree": 0}, "on_each_pair's_order": {"agree": 18, "disagree": 2, "too_close_to_tell": 1}, "mean_difference": 0.0586, "mean_absolute_difference_as_percent_of_the_mean_size": 5.0, "mean_absolute_difference_in_changes_between_members_as_percent_of_their_mean_size": 47.8}, "LDA against r²SCAN+rVV10": {"on_each_member's_sign": {"agree": 7, "disagree": 0}, "on_each_pair's_order": {"agree": 19, "disagree": 1, "too_close_to_tell": 1}, "mean_difference": 0.0614, "mean_absolute_difference_as_percent_of_the_mean_size": 5.4, "mean_absolute_difference_in_changes_between_members_as_percent_of_their_mean_size": 53.7}}}, {"quantity": "the polar phase's d33 with its plane clamped, in pm/V", "methods_and_checks": ["DFT, for one domain at 0 K, from structures that the learned potential PET-MAD proposed. Each functional has its own relaxations. Signs are for an axis along the polarisation, as counted from the fluorite structure. This quantity wasn't checked against measurements in HfO2 or ZrO2."], "members": [{"member": "Al", "r²SCAN+rVV10": 3.0, "r²SCAN": 2.47}, {"member": "Y", "r²SCAN+rVV10": 0.12, "r²SCAN": 0.11, "PBEsol": 0.64, "LDA": 1.13}, {"member": "La", "r²SCAN+rVV10": -2.16, "r²SCAN": -1.98, "PBEsol": -1.13, "LDA": -0.58}, {"member": "Gd", "r²SCAN+rVV10": -0.42, "r²SCAN": -0.38, "PBEsol": 0.25, "LDA": 0.66}, {"member": "Ga", "note": "Its own record lists a doubt. The polar phase's softest strain has a modulus of 91 GPa in r²SCAN+rVV10, 55 GPa in r²SCAN, 87 GPa in PBEsol and 93 GPa in LDA, so the constants d that involve it are uncertain.", "r²SCAN+rVV10": -0.47, "r²SCAN": 3.35, "PBEsol": -0.39, "LDA": 0.11}, {"member": "Sc", "r²SCAN+rVV10": 0.24, "r²SCAN": 0.2, "PBEsol": 0.53, "LDA": 0.88}, {"member": "Er", "r²SCAN+rVV10": 0.2, "r²SCAN": 0.18, "PBEsol": 0.66, "LDA": 1.17}, {"member": "Lu", "r²SCAN+rVV10": 0.26, "r²SCAN": 0.21, "PBEsol": 0.58, "LDA": 1.02}], "agreement": {"margin": 0.05, "all methods": {"on_each_member's_sign": {"agree": 6, "disagree": 2}, "on_each_pair's_order": {"agree": 16, "disagree": 9, "too_close_to_tell": 3}}, "r²SCAN against r²SCAN+rVV10": {"on_each_member's_sign": {"agree": 7, "disagree": 1}, "on_each_pair's_order": {"agree": 19, "disagree": 5, "too_close_to_tell": 4}, "mean_difference": 0.424, "mean_absolute_difference_as_percent_of_the_mean_size": 68.3, "mean_absolute_difference_in_changes_between_members_as_percent_of_their_mean_size": 76.1}, "PBEsol against r²SCAN+rVV10": {"on_each_member's_sign": {"agree": 6, "disagree": 1}, "on_each_pair's_order": {"agree": 14, "disagree": 3, "too_close_to_tell": 4}, "mean_difference": 0.481, "mean_absolute_difference_as_percent_of_the_mean_size": 87.1, "mean_absolute_difference_in_changes_between_members_as_percent_of_their_mean_size": 41.0}, "LDA against r²SCAN+rVV10": {"on_each_member's_sign": {"agree": 5, "disagree": 2}, "on_each_pair's_order": {"agree": 14, "disagree": 3, "too_close_to_tell": 4}, "mean_difference": 0.946, "mean_absolute_difference_as_percent_of_the_mean_size": 171.1, "mean_absolute_difference_in_changes_between_members_as_percent_of_their_mean_size": 44.4}}}, {"quantity": "the tetragonal phase's static permittivity normal to the film, with its fourfold axis at about 55° to the film's normal", "methods_and_checks": ["DFT, for one domain at 0 K, from structures that the learned potential PET-MAD proposed. Each functional has its own relaxations. Against measurements, the static permittivity of stress-free cells in r²SCAN+rVV10 had errors of −31 to +145% (8 values) in HfO2 and its alloys and −11 to +27% (6 values) in ZrO2 and its alloys."], "members": [{"member": "Al", "note": "In every method the tetragonal cell has distorted with the cell's own period, and only 50 to 57% of the Hf and Zr that could have eight bonds keep them. That can halve its permittivity.", "r²SCAN+rVV10": 34.0, "r²SCAN": 35.8, "PBEsol": 37.7, "LDA": 34.0}, {"member": "Y", "note": "In every method the tetragonal cell has distorted with the cell's own period, and only 30 to 42% of the Hf and Zr that could have eight bonds keep them. That can halve its permittivity.", "r²SCAN+rVV10": 26.2, "r²SCAN": 29.0, "PBEsol": 28.0, "LDA": 24.6}, {"member": "La", "note": "In every method the tetragonal cell has distorted with the cell's own period, and only 15% of the Hf and Zr that could have eight bonds keep them. That can halve its permittivity.", "r²SCAN+rVV10": 34.0, "PBEsol": 29.4}, {"member": "Gd", "note": "In every method the tetragonal cell has distorted with the cell's own period, and only 30 to 50% of the Hf and Zr that could have eight bonds keep them. That can halve its permittivity.", "r²SCAN+rVV10": 31.9, "r²SCAN": 33.7, "PBEsol": 35.8, "LDA": 29.2}, {"member": "Ga", "note": "In every method the tetragonal cell has distorted with the cell's own period, and only 53 to 57% of the Hf and Zr that could have eight bonds keep them. That can halve its permittivity.", "r²SCAN+rVV10": 36.1, "r²SCAN": 40.7, "PBEsol": 38.4, "LDA": 32.9}, {"member": "Sc", "note": "In every method the tetragonal cell has distorted with the cell's own period, and only 46 to 50% of the Hf and Zr that could have eight bonds keep them. That can halve its permittivity.", "r²SCAN+rVV10": 25.7, "r²SCAN": 26.4, "PBEsol": 27.2, "LDA": 25.4}, {"member": "Er", "note": "In every method the tetragonal cell has distorted with the cell's own period, and only 30 to 50% of the Hf and Zr that could have eight bonds keep them. That can halve its permittivity.", "r²SCAN+rVV10": 26.4, "r²SCAN": 29.6, "PBEsol": 28.3, "LDA": 25.2}, {"member": "Lu", "note": "In every method the tetragonal cell has distorted with the cell's own period, and only 34 to 42% of the Hf and Zr that could have eight bonds keep them. That can halve its permittivity.", "r²SCAN+rVV10": 25.1, "r²SCAN": 26.3, "PBEsol": 26.6, "LDA": 24.8}], "agreement": {"margin": 0.3, "all methods": {"on_each_member's_sign": {"agree": 8, "disagree": 0}, "on_each_pair's_order": {"agree": 20, "disagree": 3, "too_close_to_tell": 5}}, "PBEsol against r²SCAN+rVV10": {"on_each_member's_sign": {"agree": 8, "disagree": 0}, "on_each_pair's_order": {"agree": 25, "disagree": 1, "too_close_to_tell": 2}, "mean_difference": 1.5, "mean_absolute_difference_as_percent_of_the_mean_size": 8.9, "mean_absolute_difference_in_changes_between_members_as_percent_of_their_mean_size": 49.5}, "r²SCAN against r²SCAN+rVV10": {"on_each_member's_sign": {"agree": 7, "disagree": 0}, "on_each_pair's_order": {"agree": 19, "disagree": 0, "too_close_to_tell": 2}, "mean_difference": 2.3, "mean_absolute_difference_as_percent_of_the_mean_size": 7.8, "mean_absolute_difference_in_changes_between_members_as_percent_of_their_mean_size": 30.2}, "LDA against r²SCAN+rVV10": {"on_each_member's_sign": {"agree": 7, "disagree": 0}, "on_each_pair's_order": {"agree": 16, "disagree": 2, "too_close_to_tell": 3}, "mean_difference": -1.33, "mean_absolute_difference_as_percent_of_the_mean_size": 4.5, "mean_absolute_difference_in_changes_between_members_as_percent_of_their_mean_size": 28.4}}}, {"quantity": "the monoclinic phase's static permittivity normal to the film, with its long axis (when stress-free) at about 55° to the film's normal, its twofold axis at about 55° to the film's normal and the normal within its obtuse angle", "methods_and_checks": ["DFT, for one domain at 0 K, from structures that the learned potential PET-MAD proposed. Each functional has its own relaxations. Against measurements, the static permittivity of stress-free cells in r²SCAN+rVV10 had errors of −31 to +145% (8 values) in HfO2 and its alloys and −11 to +27% (6 values) in ZrO2 and its alloys."], "members": [{"member": "Al", "r²SCAN+rVV10": 19.6, "r²SCAN": 19.7, "PBEsol": 20.4, "LDA": 19.5}, {"member": "Y", "r²SCAN+rVV10": 19.8, "r²SCAN": 20.1, "PBEsol": 20.6, "LDA": 19.5}, {"member": "La", "r²SCAN+rVV10": 21.0, "r²SCAN": 21.4, "PBEsol": 21.8, "LDA": 20.6}, {"member": "Gd", "r²SCAN+rVV10": 19.9, "r²SCAN": 20.3, "PBEsol": 20.8, "LDA": 19.7}, {"member": "Ga", "r²SCAN+rVV10": 23.4, "r²SCAN": 22.0, "PBEsol": 22.4, "LDA": 20.7}, {"member": "Sc", "r²SCAN+rVV10": 19.8, "r²SCAN": 20.2, "PBEsol": 20.6, "LDA": 19.6}, {"member": "Er", "r²SCAN+rVV10": 19.7, "r²SCAN": 20.1, "PBEsol": 20.5, "LDA": 19.5}, {"member": "Lu", "r²SCAN+rVV10": 19.8, "r²SCAN": 20.1, "PBEsol": 20.6, "LDA": 19.5}], "agreement": {"margin": 0.2, "all methods": {"on_each_member's_sign": {"agree": 8, "disagree": 0}, "on_each_pair's_order": {"agree": 12, "disagree": 0, "too_close_to_tell": 16}}, "r²SCAN against r²SCAN+rVV10": {"on_each_member's_sign": {"agree": 8, "disagree": 0}, "on_each_pair's_order": {"agree": 14, "disagree": 0, "too_close_to_tell": 14}, "mean_difference": 0.113, "mean_absolute_difference_as_percent_of_the_mean_size": 2.3, "mean_absolute_difference_in_changes_between_members_as_percent_of_their_mean_size": 43.4}, "PBEsol against r²SCAN+rVV10": {"on_each_member's_sign": {"agree": 8, "disagree": 0}, "on_each_pair's_order": {"agree": 14, "disagree": 0, "too_close_to_tell": 14}, "mean_difference": 0.588, "mean_absolute_difference_as_percent_of_the_mean_size": 4.1, "mean_absolute_difference_in_changes_between_members_as_percent_of_their_mean_size": 39.8}, "LDA against r²SCAN+rVV10": {"on_each_member's_sign": {"agree": 8, "disagree": 0}, "on_each_pair's_order": {"agree": 12, "disagree": 0, "too_close_to_tell": 16}, "mean_difference": -0.55, "mean_absolute_difference_as_percent_of_the_mean_size": 2.7, "mean_absolute_difference_in_changes_between_members_as_percent_of_their_mean_size": 58.7}}}]}